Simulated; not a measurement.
{"formula": "Ag2GeO2F2", "space_group": "C2/m", "property": "a calculation that gave no result", "of": {"calculation": "band gap's change with temperature"}, "method": {"name": "the non-adiabatic theory of Allen, Heine and Cardona, with r²SCAN's electrons and harmonic phonons from displaced atoms in a supercell", "program": "VASP 6.6.1, and our DFT code for the ground state and the response to a field"}, "notes": ["The remaining notes are on the crystal's structure and ground state.", "r²SCAN puts Cu's and Ag's filled d levels too high, so such a compound's gap is typically 0.8 to 1.5 eV too narrow, and can close."], "structure": {"cell": {"a": 10.661, "b": 2.803, "c": 6.484, "beta": 118.59}, "sites": [["Ag", "4i", 0.1542, 0, 0.6872], ["Ge", "2a", 0, 0, 0], ["O", "4i", 0.3996, 0, 0.0495], ["F", "4i", 0.1359, 0, 0.3203]], "relaxed_in": "r²SCAN", "starting_structure": "a calculated one from the Alexandria database"}, "ground_state": {"method": "r²SCAN", "program": "our DFT code", "energy_above_hull_meV_per_atom": 32, "magnetic_order": "none"}, "notes_on_the_results": {"notes": ["In r²SCAN it has an imaginary phonon, of 6i meV, away from Γ, so there are no harmonic vibrations to average over. So soft a mode depends on the functional and the meshes, and needn't mean that the crystal distorts. That phonon's wave vector is (1, 0, 0), in the reciprocal axes of the cell that is given."]}, "run_times": {"this_calculation": ["Our DFT code, r²SCAN single point (7 atoms, 288 k-points): 12 s on 4 vCPUs (Intel Xeon).", "Our DFT code, r²SCAN DFPT permittivity and Born charges with their ground state (7 atoms, 288 k-points, further k-points of its own for the field's response): 2.0 min on 16 vCPUs (Intel Xeon).", "The learned potential PET-OMAD, relaxation, and quasi-harmonic phonons in supercells (7-atom unit cell): 2.5 min on 4 vCPUs (AMD EPYC).", "The learned potential PET-MAD, relaxation, and quasi-harmonic phonons in supercells (7-atom unit cell): 3.8 min on 4 vCPUs (Intel Xeon)."]}}